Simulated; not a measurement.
{"formula": "CoPd2Ag", "space_group": "R-3m", "property": "magnetic ground state among collinear orders", "method": {"name": "r²SCAN", "program": "dft", "known_error": "On metals of V to Ni other than oxides and halides in our tests, it told rightly whether a magnet has a net moment or is an antiferromagnet in 82 of 96, made strong magnets' net moments 14% too large on average, and gave moments to 13 of 22 that have no magnetic order. Its competing phases and elements may have used any of our builds. Put on one zero, their energies agreed within 0.13 meV per atom in nine of ten, but about one magnetic run in fifty ended in another state."}, "notes": ["The moments are spins alone, and a site's is that within a sphere whose radius is about 0.4 of its atom's shortest bond.", "Moments that are too large can reverse the polarisation's sign, as they do in iron.", "r²SCAN puts the magnetic metals Cr, Fe and Co too low in energy beside many of their compounds, so one that has been made can seem unstable, most of all where that element is among its competing phases.", "In our tests r²SCAN made most magnetic metals' net moments too large, a few by over half. A weak moment can be several times too large, and even a large one may not be real."], "caution": "Some of these results are doubtful; see the notes after them.", "structure": {"cell": {"a": 2.756, "c": 26.736}, "sites": [["Co", "3a", 0, 0, 0], ["Pd", "6c", 0, 0, 0.2562], ["Ag", "3b", 0, 0, 0.5]], "relaxed_in": "r²SCAN", "starting_structure": "a calculated one from the Alexandria database"}, "values": {"magnetic_order": "ferromagnetic", "kind_of_order_is_decided_in_this_method": true, "net_moment_μB_per_formula_unit": 2.5, "magnetisation_T": 0.5, "site_moments_μB": {"Co": 2.25, "Pd": 0.19}, "spin_polarisation_at_fermi_level_percent": -66, "list_of_orders": [{"order": "parallel spins", "energy_meV_per_magnetic_atom": 0}, {"order": "spins opposed in none of the Co–Co pairs at 2.75 Å and all at 9.07 Å", "energy_meV_per_magnetic_atom": 12.8}, {"order": "spins opposed in 1/3 of the Co–Co pairs at 2.75 Å and 5/6 at 9.07 Å", "energy_meV_per_magnetic_atom": 38}, {"order": "spins opposed in 1/3 of the Co–Co pairs at 2.75 Å and 1/6 at 9.07 Å", "energy_meV_per_magnetic_atom": 40}]}, "ground_state": {"method": "r²SCAN", "program": "dft", "energy_above_hull_meV_per_atom": 78}, "notes_on_the_results": {"notes": ["By their coarse meshes of k-points, the list's energies can be several meV off.", "The polarisation is averaged over about 0.1 eV, and is negative since it favours the minority spin.", "This is the lowest state found from eight collinear starts. The list's distances and energies, per Co, are from rougher runs with fewer k-points, on the structure relaxed from parallel spins. With the two compared states relaxed and with the full k-points, the best other state lies 8.4 meV per Co higher. The list leaves out further states, from +71 up."]}}